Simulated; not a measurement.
{"material": "amorphous Si₆₁Zr₂₁Ge₁₈ oxide", "nominal_atomic_percent": {"Ge": 6.0, "O": 66.67, "Si": 20.33, "Zr": 7.0}, "how_its_cells_were_made": "The learned potential PET-MAD-S 1.6 cooled 6 melts of about 100 atoms (starting temperature 3800 to 4200 K) at 84 to 93 K/ps, with its pressure corrected to DFT's, to 45% of their starting temperature, and then to 300 K in a few ps. VASP, in r²SCAN+rVV10 without spin, then relaxed each glass's atoms and volume at 0 K. Springs kept the hot anions from pairing. So fast a quench leaves more disorder than a real glass has, and the composition may really crystallise or unmix.", "cell": "Number 1 of 6. One cell's values scatter about the glass's.", "atoms_in_the_cell": {"Ge": 6, "O": 66, "Si": 20, "Zr": 7}, "structure": {"method": "A learned potential's quench, last relaxed in r²SCAN+rVV10 by our DFT code.", "cubic_cell_side_angstrom": 11.217, "positions_angstrom": {"Ge": [[3.37, 3.67, 4.88], [2.75, 5.77, 8.62], [5.95, 2.17, 10.04], [7.82, 9.45, 3.55], [7.73, 0.8, 8.0], [8.18, 5.94, 10.09]], "O": [[2.72, 6.73, 2.01], [7.35, 2.2, 8.99], [1.62, 8.19, 5.68], [8.94, 9.42, 4.87], [0.83, 9.54, 1.21], [4.76, 3.14, 9.22], [9.95, 2.9, 5.84], [8.26, 6.59, 8.48], [7.54, 9.25, 7.2], [3.51, 2.4, 1.08], [0.45, 2.31, 3.28], [10.67, 5.4, 5.79], [2.36, 5.07, 4.64], [6.13, 6.16, 7.1], [9.96, 3.5, 1.68], [5.54, 9.0, 9.02], [9.75, 5.22, 10.16], [8.47, 10.89, 9.47], [7.75, 11.08, 3.04], [1.2, 4.48, 1.9], [3.64, 9.1, 4.15], [8.5, 7.37, 11.08], [3.53, 6.26, 10.09], [5.29, 0.61, 10.42], [2.59, 4.07, 8.19], [4.26, 3.03, 3.52], [6.29, 2.92, 0.35], [4.62, 4.35, 5.9], [0.88, 2.11, 0.78], [3.16, 10.3, 8.69], [1.12, 6.37, 8.67], [3.82, 8.98, 0.68], [7.64, 4.76, 1.66], [8.98, 4.48, 3.94], [0.41, 6.65, 3.23], [6.06, 7.4, 0.99], [8.21, 4.69, 6.49], [5.05, 9.17, 6.39], [8.23, 8.35, 2.27], [0.59, 6.61, 0.53], [0.99, 0.19, 7.72], [10.7, 0.54, 5.37], [7.99, 1.03, 6.2], [7.72, 0.86, 0.63], [6.68, 5.19, 10.45], [10.1, 9.1, 7.24], [4.95, 5.0, 1.24], [6.22, 8.96, 4.0], [10.87, 8.83, 10.03], [2.65, 10.74, 5.99], [7.05, 9.61, 0.18], [9.68, 1.05, 7.82], [8.44, 7.2, 6.01], [2.72, 0.07, 0.34], [0.16, 11.2, 10.34], [5.54, 1.06, 2.28], [2.38, 2.13, 9.91], [4.82, 6.92, 5.0], [6.13, 0.02, 7.81], [1.4, 10.16, 3.83], [2.33, 2.38, 5.39], [3.51, 6.44, 7.2], [9.52, 10.18, 0.62], [3.35, 1.5, 7.64], [3.01, 0.68, 2.97], [7.8, 2.41, 2.79]], "Si": [[7.45, 8.16, 0.86], [2.33, 1.67, 0.22], [9.45, 4.39, 5.49], [8.19, 10.74, 11.08], [5.0, 8.52, 4.91], [3.28, 2.71, 8.72], [8.61, 3.78, 2.53], [8.82, 8.75, 6.35], [6.36, 4.49, 0.69], [11.02, 9.94, 0.05], [4.11, 1.82, 2.47], [4.76, 5.92, 6.29], [9.59, 1.38, 6.17], [2.58, 0.08, 7.57], [1.22, 6.1, 1.94], [7.74, 6.13, 7.02], [2.27, 9.47, 5.02], [6.03, 9.62, 7.62], [7.16, 1.08, 2.16], [0.31, 3.13, 1.9]], "Zr": [[0.99, 6.37, 5.06], [1.23, 1.02, 4.49], [4.2, 6.75, 0.68], [4.4, 10.12, 10.24], [10.99, 6.78, 10.04], [10.66, 10.6, 8.56], [2.58, 10.04, 1.94]]}}, "density": {"method": "The volume that VASP's r²SCAN+rVV10 gave after the learned potential's quench.", "known_error": "It was 4% from the measured density (root mean square) in 45 oxide glasses and dense films.", "g_per_cm3": 3.17}, "thermal_conductivity": {"method": "Calculated by the harmonic theory of Allen and Feldman, in r²SCAN+rVV10 without spin, by our plane-wave PAW DFT code. That relaxed the cell's atoms again at its volume, to 0.003 eV/Å, and found its force constants by perturbation theory, at 500 eV and Γ. They were interpolated to 4×4×4 wavevectors, with the long-ranged forces of the Born charges. A mode's diffusivity sums its couplings to the others by the heat flux, and we gave that sum's delta function a Gaussian's standard deviation of 1.4 meV, which is four spacings of the lower half of the modes. The modes have Bose–Einstein statistics, and the structure is frozen at every temperature. Anharmonicity, the long free paths of sound waves, any electrons' heat and a film's interfaces are left out.", "known_error": "It usually reads low, and it failed its check on films. For about 55 bulk oxide glasses at room temperature, it gave a median 0.8 of the measured value, and 0.65 to 1.1 for eight in ten. About a quarter of those were measured as diffusivities, which we multiplied by our own heat capacities. For 19 oxide and nitride films the median was 0.8 too, but that range was 0.5 to 1.6, and it predicted the changes between one laboratory's films no better than assuming none. In–Zn and In–Ga–Zn oxides read 0.45 to 0.75, and no oxide of Hf or Zr could be checked. Other temperatures are nearly unchecked, and the cold values can be much lower still, as Si₃N₄'s was at 100 K.", "at_300_k_w_per_m_k": 0.709, "along_x_y_and_z_at_300_k_w_per_m_k": [0.703, 0.689, 0.734], "by_temperature_w_per_m_k": {"100 K": 0.394, "150 K": 0.521, "200 K": 0.605, "250 K": 0.665, "300 K": 0.709, "400 K": 0.77, "500 K": 0.808, "600 K": 0.834}}, "dielectric_response": {"method": "Perturbation theory in r²SCAN+rVV10 by our DFT code, on a shifted 2×2×2 mesh, with the ions' part from the harmonic modes at Γ. One soft mode can dominate that part in a cell.", "known_error": "These weren't themselves checked against measurements. In 356 oxide cells both constants were a median 2% above those of a method in VASP, whose static constant erred by about 25% against measured oxides. That one was 1.6 to 1.8 times too high for five of nine films with much La or Zr, and only 0.4 to 0.6 of the four highest measured constants, those of Nb₂O₅, SrTa₂O₆, LaLuO₃ and a bismuth borate.", "electronic_dielectric_constant": 2.68, "static_dielectric_constant": 6.3, "mean_born_charges_e": {"Ge": 3.44, "O": -1.8, "Si": 3.39, "Zr": 4.36}}, "run_times": ["r²SCAN+rVV10 relaxation, perturbation theory with a field and Allen–Feldman sums in our DFT code (99 atoms): 554 s on 16 vCPUs (AMD EPYC)."]}